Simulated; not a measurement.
{"formula": "CaGe5Br12", "space_group": "C2/m", "property": "Bader charges", "method": {"name": "r²SCAN+rVV10, with Bader's analysis of the density", "program": "our DFT code", "known_error": "In our tests on over 100 crystals, our DFT code's and VASP's mean charges of an element differed by 0.01 e in the median, and by about 0.3 e at most, in perchlorates, where our DFT code's match a calculation with all the electrons."}, "notes": ["Sites are numbered by element in the order of the structure's list, and are given only where an element's atoms differ by 0.05 e or more.", "A Bader charge is not an oxidation state: in a salt it's usually smaller, and in an alloy it also counts how the atoms share the space.", "Our own script averages the atoms' charges, and gives any maximum of the density on a bond between two like atoms of a non-metal or metalloid to those atoms.", "The remaining notes are on the crystal's structure and ground state.", "The gap of a halide in r²SCAN+rVV10 is typically 25 to 35% too narrow, by our tests."], "structure": {"cell": {"a": 6.983, "b": 12.095, "c": 12.841, "beta": 100.44}, "sites": [["Ca", "2a", 0, 0, 0], ["Ge", "2d", 0, 0.5, 0.5], ["Ge", "4g", 0, 0.3333, 0], ["Ge", "4h", 0, 0.1669, 0.5], ["Br", "4i", 0.1248, 0, 0.3734], ["Br", "4i", 0.2982, 0, 0.8725], ["Br", "8j", 0.1246, 0.3332, 0.3742], ["Br", "8j", 0.2128, 0.1704, 0.1274]], "relaxed_in": "r²SCAN+rVV10", "starting_structure": "a calculated one from the Alexandria database"}, "values": {"mean_charges_e": {"Ca": 1.54, "Ge": 1.0, "Br": -0.54}, "charges_of_unlike_sites_e": {"Br1": -0.5, "Br2": -0.59, "Br3": -0.5, "Br4": -0.59}, "mean_basin_volumes_Å3": {"Ca": 13.5, "Ge": 17.6, "Br": 35.8}}, "ground_state": {"method": "r²SCAN+rVV10", "program": "our DFT code", "energy_above_hull_meV_per_atom": 14, "magnetic_order": "none"}, "run_times": {"this_property": ["Our DFT code, r²SCAN+rVV10 single point with Bader charges (18 atoms, 75 k-points): 18 s on 16 vCPUs (Intel Xeon)."]}}